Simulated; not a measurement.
{"formula": "In(NH3)3Cl3", "space_group": "P-1", "property": "relaxed structure and formation energy", "method": {"name": "r²SCAN+rVV10", "program": "dft", "known_error": "On molecular and organic crystals with hydrogen in our tests, none with a Hubbard U, it put 14 formation energies 0.1 eV per atom below their measured enthalpies, and made volumes 5% too small, on average. Its competing phases and elements may have used any of our builds. Put on one zero, their energies agreed within 0.13 meV per atom in nine of ten, but about one magnetic run in fifty ended in another state."}, "notes": ["DFT took every step of the relaxation. No distortion of lower symmetry was looked for, except any that an order of spins or orbitals brings, so the crystal may be unstable against one.", "The hull is built from a list of measured and predicted phases of these elements, in the same method. Most of those were relaxed by a learned potential and then loosely by DFT, which in a few left the potential's cell as it was.", "The formation energy leaves out zero-point energy, which matters with so much hydrogen, and in our tests those of compounds rich in N–H bonds lay 0.06 to 0.19 eV per atom below their measured enthalpies.", "The cohesive energy is relative to free atoms, and not to free molecules.", "A label such as In1 counts that element's sites, in the structure's order.", "The formation energy is relative to fcc In, N₂ molecules, H₂ molecules and Cl₂ molecules.", "Our list of phases has no other structure of this formula, so none was compared.", "In a crystal of molecules, the gap in r²SCAN+rVV10 was typically 35 to 45% narrower than by G₀W₀ in our tests."], "values": {"formation_energy_eV_per_atom": -0.762, "energy_above_hull_meV_per_atom": 0, "cohesive_energy_eV_per_atom": 3.39, "band_gap_eV": 4.61, "gap_is_direct": false, "least_direct_gap_eV": 4.63, "density_g_per_cm3": 2.44, "volume_Å3_per_atom": 11.59, "magnetic_order": "none", "dimensions_of_bonding": 0, "is_polar": false, "nearest_neighbours_Å": {"N–H": 1.02, "In–N": 2.22, "H–Cl": 2.32}, "neighbours": {"In1": "4 N (2 at 2.26 and 2 at 2.27 Å) and 2 Cl at 2.51 Å [InN₄Cl₂ octahedron]", "In2": "2 N at 2.22 Å (180° apart) and 4 Cl at 2.54 Å [InN₂Cl₄ octahedron]", "N1, N2 and N3": "3 H at 1.02 Å and 1 In at 2.22 to 2.27 Å", "H1, H2, H3, H4, H5 and H7": "1 N at 1.02 Å, facing 1 Cl at 2.32 to 2.49 Å (N–H···Cl 149 to 169°)", "H6 and H9": "1 N at 1.02 Å, facing 1 Cl at 2.89 to 2.90 Å (N–H···Cl 111 to 116°)", "H8": "1 N at 1.02 Å, facing 1 Cl at 2.62 Å (N–H···Cl 159°)", "Cl1": "3 H (1 at 2.43, 1 at 2.47 and 1 at 2.49 Å) (bonded to other atoms) and 1 In at 2.54 Å", "Cl2": "2 H at 2.40 and 2.45 Å (bonded to other atoms) and 1 In at 2.54 Å", "Cl3": "1 H at 2.32 Å (bonded to another atom) and 1 In at 2.51 Å"}, "lowest_mixture_of_other_formulas": [{"formula": "NH4Cl", "space_group": "P-43m", "share_of_atoms": 0.844, "formation_energy_eV_per_atom": -0.706, "structure_is_from": "the Materials Project"}, {"formula": "InN", "space_group": "P6_3mc", "share_of_atoms": 0.094, "formation_energy_eV_per_atom": -0.151, "structure_is_from": "the Materials Project"}, {"formula": "InCl3", "space_group": "C2/m", "share_of_atoms": 0.062, "formation_energy_eV_per_atom": -1.461, "structure_is_by_analogy": true}], "energy_above_that_mixture_meV_per_atom": -61}, "measured": ["Measured at an unlisted temperature: a = 5.865 Å, b = 6.813 Å, c = 9.794 Å, α = 86.14°, β = 86.68° and γ = 85.26° (Bremm and Meyer, Acta Crystallographica E, 2003; COD 2202313). The relaxed volume is 4.5% smaller. In the measured cell, the relaxed fractional coordinates put every atom but H within 0.16 Å of its measured place, and every H within 0.58 Å. A measured place of H is often rough, above all where it was found with X-rays, which hardly see H and put it too near the atom that it is bonded to.", "Measured: volume 12.14 Å³/atom (293 K, diffraction)."], "structure": {"cell": {"a": 5.766, "b": 6.765, "c": 9.569, "alpha": 86.48, "beta": 86.17, "gamma": 86}, "sites": [["In", "1a", 0, 0, 0], ["In", "1h", 0.5, 0.5, 0.5], ["N", "2i", 0.1872, 0.9929, 0.7837], ["N", "2i", 0.1898, 0.7101, 0.0686], ["N", "2i", 0.2553, 0.3029, 0.4177], ["H", "2i", 0.0855, 0.066, 0.7113], ["H", "2i", 0.0827, 0.6288, 0.1351], ["H", "2i", 0.0879, 0.3237, 0.4585], ["H", "2i", 0.2517, 0.3161, 0.3107], ["H", "2i", 0.219, 0.8499, 0.7553], ["H", "2i", 0.3361, 0.7284, 0.1189], ["H", "2i", 0.3053, 0.1575, 0.4413], ["H", "2i", 0.2405, 0.6252, -0.0139], ["H", "2i", 0.3424, 0.0567, 0.7789], ["Cl", "2i", 0.2622, 0.8077, 0.4122], ["Cl", "2i", 0.2601, 0.4974, 0.7327], ["Cl", "2i", 0.305, 0.2015, 0.0866]], "relaxed_in": "r²SCAN+rVV10", "before_relaxation": {"source": "a measured one from the Crystallography Open Database", "space_group": "P-1", "cell": {"a": 5.865, "b": 6.813, "c": 9.794, "alpha": 86.14, "beta": 86.68, "gamma": 85.26}, "sites": [["In", "1a", 0, 0, 0], ["In", "1h", 0.5, 0.5, 0.5], ["N", "2i", 0.1954, 0.9972, 0.7946], ["N", "2i", 0.2031, 0.7238, 0.0762], ["N", "2i", 0.253, 0.3104, 0.4183], ["H", "2i", 0.0986, 0.0271, 0.7282], ["H", "2i", 0.108, 0.6324, 0.1044], ["H", "2i", 0.1116, 0.3472, 0.4498], ["H", "2i", 0.2605, 0.3237, 0.3272], ["H", "2i", 0.2652, 0.8777, 0.7841], ["H", "2i", 0.2845, 0.7505, 0.1456], ["H", "2i", 0.2884, 0.1848, 0.4455], ["H", "2i", 0.2973, 0.6791, 0.0086], ["H", "2i", 0.2994, 0.0857, 0.7905], ["Cl", "2i", 0.2624, 0.8087, 0.4178], ["Cl", "2i", 0.2706, 0.497, 0.7266], ["Cl", "2i", 0.2837, 0.21, 0.0874]]}}, "notes_on_the_results": {"notes": ["The strongest bonds, judged by their lengths, form separate InN₄H₁₂Cl₂ and InN₂H₆Cl₄ groups, and the shortest contact between those is H–Cl at 2.32 Å. Between atoms other than H it is N–Cl at 3.26 Å.", "Started from a learned potential's guess instead, DFT ends with 12 of the 32 atoms over 0.15 Å from the places that are given, by up to 1.17 Å for H. That is 6 meV higher for all 32 atoms together.", "No moments survive from a start with parallel spins.", "The band gap is indirect, from the zone-boundary point k = (0.5, 0, 0) to Γ. The least direct gap lies at Γ. Here k is in the reciprocal axes of the conventional cell."]}, "run_times": {"relaxation_and_ground_state": ["The learned potential PET-MAD, first guess at the structure, which DFT may not use (32 atoms): 23 s on 4 vCPUs (AMD EPYC).", "r²SCAN+rVV10 single point, 2 runs (32 atoms, 24 k-points, spin-polarised): 7 to 10 s each on 16 vCPUs (AMD EPYC).", "r²SCAN+rVV10 relaxation, 5 runs (32 atoms): from 13 s (18 k-points, 8 steps) to 17 s (24 k-points, 8 steps) on 16 vCPUs (AMD EPYC), summing to 72 s.", "r²SCAN+rVV10 single point with band energies, 2 runs (32 atoms, 24 k-points): 7 s (bands at 29 k-points) and 15 s (bands at 107 k-points) on 16 vCPUs (AMD EPYC).", "Together these used 31 vCPU-minutes."]}}